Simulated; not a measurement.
{"material": "amorphous As₃₀Ge₂₀Te₅₀", "nominal_atomic_percent": {"As": 30.0, "Ge": 20.0, "Te": 50.0}, "how_its_cells_were_made": "A learned potential (a NEP) cooled 6 melts of about 100 atoms (starting temperature 1200 K) at 0.7 K/ps, under 0.3 GPa, and another, PET-MAD, annealed them. VASP, in r²SCAN+rVV10 without spin, then relaxed each glass's atoms and volume at 0 K. The melts were cooled under a load, which was chosen to bring six trial glasses near their measured densities. So fast a quench leaves more disorder than a real glass has, and the composition may really crystallise or unmix.", "cell": "Number 1 of 6. One cell's values scatter about the glass's.", "atoms_in_the_cell": {"As": 30, "Ge": 20, "Te": 50}, "structure": {"method": "A learned potential's quench, last relaxed in r²SCAN+rVV10 by our DFT code.", "cubic_cell_side_angstrom": 14.691, "positions_angstrom": {"As": [[3.1, 3.46, 2.47], [13.38, 10.14, 2.01], [12.31, 1.08, 4.52], [14.65, 11.43, 10.58], [2.73, 10.81, 2.96], [9.91, 9.91, 14.48], [3.41, 2.36, 12.26], [2.21, 1.13, 2.65], [8.2, 11.5, 0.78], [10.34, 8.28, 5.43], [10.15, 8.93, 2.05], [12.26, 14.3, 9.6], [12.53, 13.52, 3.7], [1.68, 0.23, 0.39], [9.91, 11.17, 7.14], [0.1, 9.77, 8.72], [12.22, 12.01, 10.53], [11.33, 14.54, 13.54], [12.13, 11.07, 8.19], [12.92, 13.33, 7.4], [2.79, 1.49, 5.65], [5.2, 9.32, 14.6], [4.17, 3.36, 4.71], [14.26, 6.25, 7.82], [14.27, 6.95, 11.74], [6.08, 8.61, 2.1], [4.39, 11.23, 11.27], [9.51, 2.52, 12.09], [6.06, 9.37, 8.06], [14.39, 13.82, 1.41]], "Ge": [[13.42, 3.54, 10.73], [14.53, 9.39, 14.69], [0.46, 11.72, 2.55], [8.2, 7.48, 1.53], [0.35, 2.18, 14.26], [4.03, 7.82, 5.05], [4.19, 7.99, 8.87], [1.55, 13.01, 9.41], [4.95, 11.42, 8.85], [4.56, 0.32, 2.55], [12.1, 5.15, 7.43], [11.41, 1.67, 0.61], [2.95, 9.56, 0.84], [13.48, 7.84, 9.56], [6.64, 3.33, 10.17], [5.46, 2.21, 13.7], [10.34, 6.92, 7.48], [14.07, 7.98, 3.22], [8.76, 12.27, 8.94], [10.55, 6.24, 3.96]], "Te": [[12.32, 5.27, 12.32], [3.26, 1.88, 8.2], [13.99, 1.3, 12.03], [0.78, 0.68, 8.54], [13.47, 3.07, 1.42], [2.84, 11.91, 7.43], [7.84, 6.12, 7.36], [7.06, 1.24, 11.74], [5.08, 12.77, 3.82], [8.61, 3.6, 6.52], [7.68, 13.74, 4.06], [10.85, 8.22, 9.68], [8.5, 10.63, 10.97], [6.14, 4.36, 0.07], [0.57, 2.93, 5.55], [6.19, 2.02, 3.72], [1.76, 9.19, 4.76], [12.86, 8.86, 5.59], [4.36, 4.38, 10.9], [9.51, 3.35, 14.52], [10.81, 13.64, 5.89], [9.68, 14.61, 9.6], [4.27, 7.31, 13.15], [11.99, 4.32, 4.96], [2.13, 8.84, 10.24], [1.17, 4.85, 3.61], [13.26, 12.82, 13.95], [4.6, 6.57, 2.8], [5.31, 14.51, 0.13], [5.9, 7.61, 10.89], [8.34, 5.28, 2.92], [8.94, 13.83, 14.51], [3.71, 6.15, 7.04], [1.45, 7.39, 0.76], [9.09, 11.47, 3.26], [8.74, 4.71, 10.83], [0.1, 12.83, 4.89], [10.24, 1.21, 2.94], [2.03, 4.08, 13.68], [5.91, 9.6, 5.47], [11.8, 6.89, 1.71], [8.58, 7.76, 13.63], [1.7, 10.99, 13.76], [6.51, 13.36, 8.24], [11.86, 2.9, 8.73], [3.29, 13.61, 11.28], [6.43, 2.38, 7.71], [12.76, 8.84, 12.9], [6.66, 12.19, 12.25], [0.77, 4.76, 9.65]]}}, "density": {"method": "The volume that VASP's r²SCAN+rVV10 gave after the learned potential's quench.", "known_error": "It was about 4% under the measured density in 32 chalcogenide glasses and films.", "g_per_cm3": 5.28}, "thermal_conductivity": {"method": "Calculated by the harmonic theory of Allen and Feldman, in r²SCAN+rVV10 without spin, by our plane-wave PAW DFT code. That relaxed the cell's atoms again at its volume, to 0.003 eV/Å, and found its force constants by perturbation theory, at 300 eV and Γ. They were interpolated to 4×4×4 wavevectors, with the long-ranged forces of the Born charges. A mode's diffusivity sums its couplings to the others by the heat flux, and we gave that sum's delta function a Gaussian's standard deviation of 0.33 meV, which is four spacings of the lower half of the modes. The modes have Bose–Einstein statistics, and the structure is frozen at every temperature. Anharmonicity, the long free paths of sound waves, any electrons' heat and a film's interfaces are left out.", "known_error": "It usually reads low, and it failed its check on changes. For about 35 chalcogenide glasses and films at room temperature, it gave a median of about 0.75 of the measured value, and 0.6 to 1.15 for eight in ten. Most bulk selenides read about 0.7, as did Ge₂Sb₂Te₅, the best-measured film, while one laboratory's films and two Te-rich glasses mostly read high. It followed the changes among bulk Ge–Ga–Se glasses, but among like tellurides it did worse than assuming none. Other temperatures are unchecked, and many such glasses soften or crystallise below 600 K.", "at_300_k_w_per_m_k": 0.133, "along_x_y_and_z_at_300_k_w_per_m_k": [0.149, 0.118, 0.131], "by_temperature_w_per_m_k": {"100 K": 0.124, "150 K": 0.129, "200 K": 0.131, "250 K": 0.132, "300 K": 0.133, "400 K": 0.133, "500 K": 0.133, "600 K": 0.134}}, "dielectric_response": {"method": "Perturbation theory in r²SCAN+rVV10 by our DFT code, on one shifted k-point, with the ions' part from the harmonic modes at Γ. One soft mode can dominate that part in a cell.", "known_error": "These weren't checked against measurements, and defect levels in a quenched cell's gap can inflate them. In 99 chalcogenide cells the electronic constant was a median 6% above that of a method in VASP, and the static one 9%. In this cell, the program warned that the k-points may be too few for this response.", "electronic_dielectric_constant": 14.4, "static_dielectric_constant": 22.6, "mean_born_charges_e": {"As": 0.11, "Ge": 1.96, "Te": -0.85}}, "run_times": ["r²SCAN+rVV10 relaxation, perturbation theory with a field and Allen–Feldman sums in our DFT code (100 atoms): 1,756 s on 16 vCPUs (AMD EPYC)."]}